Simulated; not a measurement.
{"formula": "La2Ti3O9", "space_group": "I23", "property": "orbital make-up of the electronic states", "method": {"name": "r²SCAN, with Löwdin's projections of the states", "program": "our DFT code", "known_error": "In our tests on 61 crystals, our DFT code and VASP agreed within 0.05 eV on a centre and 1 point on a share nine times in ten, but another choice of orbitals often changes a share by 10 to 60% of itself, and typically moves a centre by 0.1 eV, or by 0.3 for an early metal's d and 0.7 for a metal's p."}, "notes": ["Our DFT code projects the states on free atoms' orbitals, made orthogonal by Löwdin's method, and our own script averages over energy, so counts and shares are approximate.", "A shell's centre is the mean energy of the middle 80% of its filled states, over all its element's atoms, and its marks are the means around their 10% and 90% points. Its count includes its share of the bonds, so a formally empty shell has one too.", "What a shell has below the lowest energy that is counted, as in the 2s bands of N, O and F, is left out, so its count can be short.", "Energies are from the valence-band top, and states are counted down to −12 eV. A shell may have gaps between its marks, so its centre is a mean and needn't be a level. Weight in a distant band can pull a mark far out, and the centre too.", "The shares of the highest filled and the lowest empty state are means over any states that are degenerate with them. Those within 0.3 eV can differ, since a flatter band nearby can outweigh that state.", "The rest of the states lies in shells that aren't named, such as most elements' outer s, or in no orbital, as between the atoms. Most metals' empty p shells aren't projected on, so their neighbours' counts and shares take in part of that weight.", "The d shell of La is wide enough to take in part of the neighbours' states, so its weight in the filled states can be too high.", "The f shell of La is empty in the free atom, so its count is mixed in from other states, and its weight in the filled states depends much on the projection.", "r²SCAN puts the empty f levels of La too low, so their share of the lowest empty states can be too high.", "The remaining notes are on the crystal's structure and ground state.", "The gap in r²SCAN is typically 20 to 30% too narrow, by our tests."], "caution": "The crystal's structure or ground state is in some doubt; see the notes after the results.", "structure": {"cell": {"a": 9.071}, "sites": [["La", "8c", 0.1962, 0.1962, 0.1962], ["Ti", "12e", 0.3437, 0.5, 0], ["O", "12d", 0.3579, 0, 0], ["O", "24f", 0.0288, 0.3234, 0.7129]], "relaxed_in": "r²SCAN", "starting_structure": "a calculated one from the Materials Project"}, "values": {"filled_shells": {"La 5d": {"electrons_per_atom": 1.0, "centre_eV": -2.64, "lower_mark_eV": -4.0, "upper_mark_eV": -1.0}, "La 4f": {"electrons_per_atom": 0.2, "centre_eV": -1.63, "lower_mark_eV": -3.4, "upper_mark_eV": -0.5}, "Ti 3d": {"electrons_per_atom": 1.9, "centre_eV": -2.96, "lower_mark_eV": -4.0, "upper_mark_eV": -1.3}, "O 2p": {"electrons_per_atom": 4.8, "centre_eV": -2.0, "lower_mark_eV": -3.7, "upper_mark_eV": -0.4}}, "shares_within_0.3_eV_of_the_valence_band_top_percent": {"O 2p": 94, "Ti 3d": 2, "La 5d": 1, "La 4f": 1, "the rest": 2}, "shares_within_0.3_eV_of_the_conduction_band_bottom_percent": {"Ti 3d": 63, "La 5d": 20, "O 2p": 4, "La 4f": 4, "the rest": 9}, "shares_of_the_highest_filled_state_percent": {"O 2p": 95, "Ti 3d": 2, "La 4f": 1, "the rest": 3}, "shares_of_the_lowest_empty_state_percent": {"Ti 3d": 63, "La 5d": 22, "La 4f": 3, "O 2p": 2, "the rest": 10}}, "ground_state": {"method": "r²SCAN", "program": "our DFT code", "energy_above_hull_meV_per_atom": 103, "magnetic_order": "none"}, "notes_on_the_results": {"notes": ["The remaining notes are on the crystal's structure and ground state.", "Another structure of this formula, one from the Materials Project in space group C2, lies 72 meV per atom below the crystal."]}, "run_times": {"this_property": ["Our DFT code, r²SCAN single point with density of states (28 atoms, 4×4×4 k-mesh, 9×9×9 k-mesh for the density of states): 58 s on 16 vCPUs (Intel Xeon)."]}}